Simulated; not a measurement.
{"formula": "Ba2Ta6O15(TeO3)2", "space_group": "C2/m", "property": "spin–orbit splittings at the band edges", "method": {"name": "r²SCAN with spin–orbit coupling", "program": "dft", "known_error": "In our tests on 11 semiconductors with no atom heavier than tellurium, r²SCAN's split-off energies were typically 5% under the measured ones (in Carrier and Wei, arXiv:cond-mat/0403409), while its gaps are usually too narrow, and its spin splittings have had only one test against measurement (Sakano et al., arXiv:1205.3005)."}, "notes": ["The bands, and so the gap, were made self-consistent with spin–orbit coupling, with no atom moved.", "The crystal has an inversion, which with time reversal keeps every level twofold, so no band's spins are split.", "Coordinates of k are in the reciprocal axes of the conventional cell.", "The remaining notes are on the crystal's structure and ground state.", "In a wide-gap oxide of Ti, V, Nb, Ta, Mo or W, the gap in r²SCAN is typically 0 to 15% below the measured edge of absorption, by our tests."], "structure": {"cell": {"a": 16.751, "b": 5.694, "c": 9.613, "beta": 96.77}, "sites": [["Ba", "4i", 0.1372, 0, 0.5283], ["Ta", "4i", 0.0996, 0, 0.9192], ["Ta", "4i", 0.3236, 0, 0.8264], ["Ta", "4i", 0.4793, 0, 0.3355], ["Te", "4i", 0.2748, 0, 0.2481], ["O", "2a", 0, 0, 0], ["O", "4h", 0, 0.2791, 0.5], ["O", "4i", 0.2093, 0, 0.8479], ["O", "4i", 0.358, 0, 0.3975], ["O", "4i", 0.4181, 0, 0.721], ["O", "8j", 0.066, 0.2412, 0.7792], ["O", "8j", 0.1454, 0.2487, 0.0536], ["O", "8j", 0.218, 0.2404, 0.3307]], "relaxed_in": "r²SCAN", "starting_structure": "a measured one from the Crystallography Open Database"}, "values": {"r²SCAN_gap_without_the_coupling_eV": 3.41, "r²SCAN_gap_with_the_coupling_eV": 3.31, "valence_top_at": "zone-boundary point k = (1, 0, −0.5)", "conduction_bottom_at": "zone-boundary point k = (0, 0, 0.5)", "valence_spin_splitting_meV": 0, "valence_spin_splitting_coefficient_α_eV_Å": 0, "conduction_spin_splitting_meV": 0, "conduction_spin_splitting_coefficient_α_eV_Å": 0}, "ground_state": {"method": "r²SCAN", "program": "dft", "energy_above_hull_meV_per_atom": 0, "magnetic_order": "none"}, "notes_on_the_results": {"notes": ["Without the coupling, neither edge is a threefold level that lies clear of the other bands, so no split-off energy is given."]}, "run_times": {"this_property": ["r²SCAN+SOC single point with band energies (31 atoms, 24 k-points, with a search for the band edges over many further k-points): 35 s on 16 vCPUs (AMD EPYC)."]}}